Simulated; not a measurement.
{"formula": "Ra2SrTeO6", "space_group": "Fm-3m", "property": "electric field gradients and quadrupole couplings", "method": {"name": "r²SCAN", "program": "dft", "known_error": "In our tests on 74 crystals, 83 quadrupole couplings of various elements lay typically 10% from the measured ones, and within 25% four times in five, though small ones can be far off."}, "notes": ["The gradients are for atoms at rest. Vzz is the tensor's principal value of largest size. A coupling is the size of eQVzz/h, for the isotope's tabulated quadrupole moment Q (Stone, IAEA, INDC(NDS)-0833, 2021).", "Spin–orbit coupling is left out, which can move the gradients at and beside Te. In our tests it moved some heavy elements' by next to nothing, and Bi's in Bi₂Se₃ by over half.", "The remaining notes are on the crystal's structure and ground state.", "Nearly all the compounds of Ra from which the hull is built are copies of like elements' compounds, so a missing competing phase is likelier than usual.", "The gap in r²SCAN is typically 20 to 30% too narrow, by our tests."], "values": {"sites": {"Ra": {"Vzz_1e21_V_per_m2": 0.0}, "Sr": {"Vzz_1e21_V_per_m2": 0.0}, "Te": {"Vzz_1e21_V_per_m2": 0.0}, "O": {"Vzz_1e21_V_per_m2": 9.53, "asymmetry": 0.0, "Vzz_axis": "along ⟨100⟩ (towards a neighbouring Te)", "isotope": "17O", "quadrupole_coupling_size_MHz": 5.9, "highest_NQR_line_MHz": 1.77}}}, "structure": {"cell": {"a": 8.694}, "sites": [["Ra", "8c", 0.25, 0.25, 0.25], ["Sr", "4a", 0, 0, 0], ["Te", "4b", 0.5, 0.5, 0.5], ["O", "24e", 0.2772, 0, 0]], "relaxed_in": "r²SCAN", "starting_structure": "a guess, made by putting other elements into another crystal's structure, with its cell estimated from like compounds, by learned potentials and a fit to DFT's volumes"}, "ground_state": {"method": "r²SCAN", "program": "dft", "energy_above_hull_meV_per_atom": 0, "magnetic_order": "none"}, "notes_on_the_results": {"notes": ["Among the atoms of O, Vzz lies along 3 different directions.", "By Löwdin's projections, O's p orbital along the axis of Vzz holds 1.50 electrons, and the two across it 1.77 each on average. These counts move charge from anions to cations, so they compare only between sites with like neighbours, and to about 0.03 electron. In our tests such counts followed large changes of a gradient, but not always those of about 10%.", "The remaining notes are on the crystal's structure and ground state.", "The crystal's relaxation began in space group R-3 with 10 atoms in the primitive cell, and ended within 0.03 Å of the higher symmetry of space group Fm-3m."]}, "run_times": {"this_property": ["r²SCAN single point with electric field gradients (10 atoms, 6×6×6 k-mesh): 7 s on 4 vCPUs (Intel Xeon).", "r²SCAN single point (10 atoms, 6×6×6 k-mesh): 9 s on 4 vCPUs (Intel Xeon).", "Together these used 64 vCPU-seconds."]}}